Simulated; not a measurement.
{"kind": "the pinning of a ferroelectric domain wall by a point defect", "material": "AlN", "phase": "wurtzite (P6₃mc), whose non-polar parent has flat hexagonal layers. That phase is assumed, and needn't be the stable one, nor switch in practice", "condition": "on its own relaxed lattice", "wall": "180° wall on (10-10), the zigzag inversion boundary IDB*", "defect": "Sc in place of Al paired with O in place of N, with a charge of +1", "site": "at (0.333, 0.667, 0) and (0.333, 0.667, 0.5) of the non-polar parent's cell", "method": "Plane-wave PAW DFT at 0 K, with no applied field and no zero-point energy, in our DFT code, whose builds are named with the runs below. The main method is r²SCAN+rVV10, on whose forces the structures were relaxed. The periodic cell has 216 sites and two walls, and is 24 Å long. Its vectors are held at the clean cell's, midway through a step. The defect repeats every 9.3 Å along the wall, one to 93 Å², and every energy is for that area. A uniform background balances its charge, with no correction. Its images make a charged sheet, whose field can attract a wall that is more polarisable than a domain. One wall was put at 4 places, 2.7 Å apart. At each, the defect began on its own site, wherever the switching had carried that, and its diffusion wasn't searched. Deep in a domain the defect lies 7.2 Å or more from either wall. Each time DFT relaxed it, the learned potential PET-MAD then relaxed 11 shaken copies, and DFT tried the lowest other forms that it found, and those from the wall's other places, if any. A wall's stated distance leaves out any slide or lean of under a fifth of a step. At its lowest place, the host's moves and any empty site count from a clean cell whose wall lies only about there, which can shift them by 0.1 Å or more. A climbing elastic band joins each place to the next. It began on the clean wall's path, and on another too where PET-MAD found a lower one from other orders of the moving rows. The wall was held flat, so that all the rows of atoms in one plane reverse together, and PET-MAD proposed the band's steps. A wall that moves row by row meets lower barriers. The values in r²SCAN, PBEsol, LDA and HSE06 are single points on the main method's structures, stretched to each one's own lattice, which tend to agree better than separate relaxations would. Our DFT code's energies are on a shifted 2×2×1 k-mesh, at a cutoff of 540 eV (510 in HSE06). Its search for lower electronic states was on for each of those points, which were closed shells, without spin.", "numerical_checks": "For 55 cases in AlN, GaN and ZnO, a cell of 1.5 or 2 times the area, with longer columns, changed 54 bindings by 0.012 eV on average (7% of their mean size, and 0.15 eV at most, though some under 0.04 eV rose by half or more), and one by 0.22 eV, or 46% (GaN's N vacancy with a charge of +3, which took another form in the wider cell). But the barrier through the defect, less the clean wall's, fell in 46 of the 47 that have one, on average by about 100% of its mean size, and in nine enough to change its sign. For three defects in PbTiO₃, at 2.25 times the area, those two changes were 27% and 87%. For six at HfO₂'s Pbca wall, at twice the area, they were 7% and 104%, and for a charged vacancy the second changed sign. At another of HfO₂'s (010) walls three bindings fell by 8 to 38%, most for a charged vacancy that had held the wall partway through a step. So barriers, and such bindings, hold only for the cell that is named. Other walls of fluorites, and the niobates, hadn't been compared so. In 16 cases VASP's bindings on the same structures differed by 4% on average. Three times as many shaken copies changed none of 15 defects in AlN, HfO₂ and PbTiO₃ by over 1 meV, but shakes can miss a lower form altogether. Only fluorites can have had such starts, and the method says if they did. ", "series": ["The 180° wall on (10-10), the zigzag inversion boundary IDB*, in AlN, on its own relaxed lattice, with a defect at (0.333, 0.667, 0) and (0.333, 0.667, 0.5) of the non-polar parent's cell, in a supercell of 216 sites, changing the defect"], "lab_check": "No measured barrier or binding energy was found, nor any directly measured wall energy, so those are unchecked. The main method met five of six marks on walls' structure and gap, which were set beforehand. At GaN's (10-10) wall one domain's Ga layers lie 7.5 pm along c from the other's N layers, against a measured 8 ± 1 (7% less), and the wall expands by 4.7 pm, against 0 ± 4, which is the miss (1.7% of the planes' spacing; Labat et al., doi:10.1021/acsnano.5b03857). That plane is lower than (11-20), as is seen. The gap there is unchanged within 0.4%, where luminescence suggests a fall of 0.55% (arXiv:1607.04036). That met its mark only barely, so small changes of a gap shouldn't be trusted. In GaN with 31% Sc, the steps between facing columns are 2% larger for the metals, and 15% smaller for N, than those imaged in a film that its authors modelled at that share (arXiv:2312.08645).", "frame": "The wall lies in the xy plane, with the domain A above it and B below, and a step moves it upwards, so that B grows. From the non-polar parent, A's cations are shifted against its anions towards +x, and B's towards −x, and at a 90° wall both towards +z as well. A row is a line of atoms along x.", "meanings": "The binding energy is how far the lowest of the wall's places lies below the defect deep in the domain that it prefers. It's about zero or negative for a defect that repels the wall. The highest climb is the largest rise from any place to a later one as the wall passes, where steps beyond those calculated are taken to have the clean barrier.", "binding_energy_eV": {"r²SCAN+rVV10": 0.136, "r²SCAN": 0.13, "PBEsol": 0.139, "LDA": 0.143, "HSE06": 0.148}, "energy_deep_in_B_less_that_deep_in_A_eV": {"r²SCAN+rVV10": 0.293, "r²SCAN": 0.291, "PBEsol": 0.257, "LDA": 0.268, "HSE06": 0.284}, "clean_wall's_barrier_eV": {"r²SCAN+rVV10": 3.109, "r²SCAN": 3.11, "PBEsol": 2.868, "LDA": 2.976, "HSE06": 3.071}, "barrier_of_the_step_through_the_defect_upwards_and_downwards_eV": {"r²SCAN+rVV10": [3.545, 3.017], "r²SCAN": [3.547, 3.026], "PBEsol": [3.218, 2.747], "LDA": [3.328, 2.839], "HSE06": [3.508, 2.988]}, "highest_climb_to_pass_the_defect_upwards_and_downwards_eV": {"r²SCAN+rVV10": [3.559, 3.379], "r²SCAN": [3.552, 3.376], "PBEsol": [3.285, 3.113], "LDA": [3.408, 3.228], "HSE06": [3.524, 3.343]}, "agreement": "The methods agree on the sign of the defect's binding energy to the wall, and span 12% of the largest value. The methods agree on the sign of the barrier of the step through the defect, as the mean of its two directions, less the clean wall's, and span 40% of the largest value. The methods agree on the sign of the highest climb to pass the defect, in the harder direction, less the clean wall's barrier, and span 8% of the largest value.", "as_the_wall_passes": {"states": ["defect deep in A", "wall 3.6 Å below the pair's middle", "top of band 1", "wall 0.9 Å below the pair's middle", "top of band 2", "wall 1.8 Å above the pair's middle", "top of band 3", "wall 4.5 Å above the pair's middle", "defect deep in B"], "energies_eV": {"r²SCAN+rVV10": [0.0, -0.055, 3.242, -0.136, 3.408, 0.392, 3.423, 0.31, 0.293], "r²SCAN": [0.0, -0.056, 3.245, -0.13, 3.417, 0.391, 3.421, 0.308, 0.291], "PBEsol": [0.0, -0.047, 2.974, -0.139, 3.079, 0.332, 3.146, 0.272, 0.257], "LDA": [0.0, -0.048, 3.085, -0.143, 3.185, 0.346, 3.265, 0.282, 0.268], "HSE06": [0.0, -0.052, 3.195, -0.148, 3.36, 0.372, 3.376, 0.3, 0.284]}}, "in_r²SCAN+rVV10": {"clean_wall_energy_mJ_per_m2": 257, "single_domain": {"lattice_Å": {"a": 3.104, "c": 4.973}, "change_of_polarisation_as_the_wall_passes_by_Berry_phases_µC_per_cm2": 269.7}, "deep_in_A": {"Sc in place of Al": {"distances_to_the_nearest_counter_ions_Å": [2.01, 2.01, 2.01, 2.12, 2.92], "Bader_charge": 1.9}, "O in place of N": {"distances_to_the_nearest_counter_ions_Å": [1.93, 1.93, 1.93, 2.12, 2.98], "Bader_charge": -1.72}, "from_the_first_part_to_the_second_Å": [2.12, 0.0, 0.0], "furthest_move_of_a_host_atom": "N, by 0.15 Å"}, "deep_in_B": {"Sc in place of Al": {"distances_to_the_nearest_counter_ions_Å": [2.03, 2.03, 2.03, 2.06, 3.1], "Bader_charge": 1.88}, "O in place of N": {"distances_to_the_nearest_counter_ions_Å": [1.96, 1.96, 1.97, 2.02, 3.1], "Bader_charge": -1.8}, "from_the_first_part_to_the_second_Å": [3.1, 0.0, 0.0], "furthest_move_of_a_host_atom": "N, by 0.20 Å"}, "at_the_lowest_of_the_wall's_places": {"Sc in place of Al": {"distances_to_the_nearest_counter_ions_Å": [2.0, 2.0, 2.02, 2.29, 2.56], "Bader_charge": 1.9}, "O in place of N": {"distances_to_the_nearest_counter_ions_Å": [1.91, 1.91, 1.93, 2.29, 3.1], "Bader_charge": -1.74}, "from_the_first_part_to_the_second_Å": [2.29, 0.0, 0.01], "furthest_move_of_a_host_atom": "N, by 0.18 Å"}}, "from_the_last_filled_level_to_the_first_empty_one_on_the_k-mesh_deep_in_A_deep_in_B_and_at_the_lowest_place_eV": {"about": "The charged sheet bends the bands across this cell, which can narrow these by 1 eV or more, and in a squat cell its images can widen them. So they're neither the crystal's gap nor a lone defect's level.", "r²SCAN+rVV10": [4.48, 4.81, 4.17], "HSE06": [5.48, 5.61, 5.19], "with_the_walls_and_no_defect": {"r²SCAN+rVV10": 5.5, "HSE06": 6.26}}, "structure_in_r²SCAN+rVV10": {"about": "The atoms within 3.9 Å of the first-named part of the defect at the lowest of the wall's places, in Å from it.", "atoms": ["Sc 0.000 0.000 0.000", "N -0.289 -1.700 1.010", "N -0.289 1.700 1.011", "N 0.287 -0.001 -1.996", "O 2.286 0.000 0.014", "N -2.558 0.000 0.035", "Al -2.165 1.624 0.964", "Al -2.165 -1.625 0.964", "Al 2.152 -0.001 -1.909", "Al 0.338 3.138 0.046", "Al 0.338 -3.139 0.046", "Al 0.342 -1.578 2.762", "Al 0.342 1.578 2.762", "Al -0.331 1.581 -2.770", "Al -0.331 -1.582 -2.770", "Al -2.784 -0.001 -1.875", "Al 2.853 1.577 0.921", "Al 2.853 -1.577 0.921", "N 0.248 3.099 -1.836", "N 0.248 -3.100 -1.836", "N -0.248 0.000 3.605", "N 2.243 1.541 2.686", "N 2.243 -1.541 2.686", "N 2.262 3.088 0.032", "N 2.262 -3.089 0.032", "N -2.216 1.559 -2.717", "N -2.216 -1.560 -2.717"]}, "run_times": ["r²SCAN+rVV10 relaxation of the unit cell in our DFT code, with starts or steps proposed by the learned potential PET-MAD, and its Berry phases (4 atoms): 26 s on 8 vCPUs (AMD EPYC).", "r²SCAN+rVV10 relaxations and elastic bands of a clean wall in our DFT code, with starts or steps proposed by the learned potential PET-MAD (36 atoms): 259 s on 8 vCPUs (AMD EPYC).", "r²SCAN+rVV10 single points in our DFT code, with a search for lower electronic states, 2 runs (36 to 216 atoms): 39 to 346 s each on 8 vCPUs (AMD EPYC).", "r²SCAN+rVV10 relaxations and elastic bands of the clean wall in the defect's cell, in our DFT code, with starts or steps proposed by the learned potential PET-MAD (216 atoms): 1,138 s on 16 vCPUs (AMD EPYC).", "r²SCAN+rVV10 relaxations of the defect with the wall at one place, in our DFT code, with starts or steps proposed by the learned potential PET-MAD, 6 runs (216 atoms): 117 to 161 s each on 8 vCPUs (AMD EPYC).", "r²SCAN+rVV10 relaxations in our DFT code, where the defect's forms at the wall's places differed, from each other's (216 atoms): 138 s on 8 vCPUs (AMD EPYC).", "r²SCAN+rVV10 elastic bands of one step of the wall, in our DFT code, with starts or steps proposed by the learned potential PET-MAD, 3 runs (216 atoms): 1,089 to 1,300 s each on 8 vCPUs (AMD EPYC).", "r²SCAN relaxation of the unit cell in our DFT code, with starts or steps proposed by the learned potential PET-MAD, and its Berry phases (4 atoms): 22 s on 8 vCPUs (AMD EPYC).", "r²SCAN single points in our DFT code, with a search for lower electronic states (216 atoms): 166 s on 8 vCPUs (AMD EPYC).", "PBEsol relaxation of the unit cell in our DFT code, with starts or steps proposed by the learned potential PET-MAD, and its Berry phases (4 atoms): 20 s on 8 vCPUs (AMD EPYC).", "PBEsol single points in our DFT code, with a search for lower electronic states (216 atoms): 149 s on 8 vCPUs (AMD EPYC).", "LDA relaxation of the unit cell in our DFT code, with starts or steps proposed by the learned potential PET-MAD, and its Berry phases (4 atoms): 17 s on 8 vCPUs (AMD EPYC).", "LDA single points in our DFT code, with a search for lower electronic states (216 atoms): 111 s on 8 vCPUs (AMD EPYC).", "HSE06 relaxation of the unit cell in our DFT code, with starts or steps proposed by the learned potential PET-MAD (4 atoms): 19 s on 8 vCPUs (AMD EPYC).", "HSE06 single points in our DFT code, with a search for lower electronic states, 2 runs (216 atoms): 57 to 103 s each on one H200.", "r²SCAN+rVV10 single points in our DFT code, with a search for lower electronic states (216 atoms): 789 s on 16 vCPUs (Intel Xeon).", "r²SCAN single points in our DFT code, with a search for lower electronic states (216 atoms): 458 s on 16 vCPUs (AMD EPYC).", "PBEsol single points in our DFT code, with a search for lower electronic states (216 atoms): 137 s on 16 vCPUs (AMD EPYC).", "LDA single points in our DFT code, with a search for lower electronic states (216 atoms): 122 s on 16 vCPUs (AMD EPYC)."]}